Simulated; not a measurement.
{"formula": "NaSnSbTe3", "space_group": "P3m1", "property": "Mössbauer parameters", "of": {"nucleus": "119Sn"}, "method": {"name": "r²SCAN+rVV10", "program": "dft", "known_error": "In our tests its isomer shifts missed 27 measured ones by 0.12 mm/s on average, and its splittings were typically a quarter off, and too large for tin(II)."}, "notes": ["The parameters are for atoms at rest. Velocities are for the γ ray of 23.87 keV. The splitting has the sign of eQVzz, for the excited level's tabulated quadrupole moment Q of −132 mb (Stone, IAEA, INDC(NDS)-0833, 2021).", "The isomer shift is against CaSnO₃ or SnO₂, from the density at the nucleus by a straight line that is fitted to the measured shifts of 27 sites. How well it ranks similar crystals hasn't been tested.", "Spin–orbit coupling is left out, which can move the gradients at and beside Sn, Sb and Te. In our tests it moved some heavy elements' by next to nothing, and Bi's in Bi₂Se₃ by over half.", "The remaining notes are on the crystal's structure and ground state.", "The ground state's two gaps alone don't show whether spin–orbit coupling has inverted the bands.", "Without spin–orbit coupling, a narrow gap in r²SCAN+rVV10 of a compound of Sb, Te, Hg or Tl can be too wide as well as too narrow.", "With spin–orbit coupling a gap in r²SCAN+rVV10 is usually too narrow, unless the bands are inverted, so it needn't be nearer the real one than the gap without."], "structure": {"cell": {"a": 4.401, "c": 11.261}, "sites": [["Na", "1a", 0, 0, 0], ["Sn", "1b", "1/3", "2/3", 0.3245], ["Sb", "1c", "2/3", "1/3", 0.6669], ["Te", "1a", 0, 0, 0.5115], ["Te", "1b", "1/3", "2/3", 0.8232], ["Te", "1c", "2/3", "1/3", 0.1755]], "relaxed_in": "r²SCAN+rVV10", "starting_structure": "a calculated one, made by putting other elements into a structure from the Materials Project or the Crystallography Open Database and relaxing it with the learned potential PET-OMat"}, "values": {"sites": {"Sn": {"isomer_shift_mm_per_s": 3.49, "quadrupole_splitting_mm_per_s": 0.12, "Vzz_1e21_V_per_m2": -1.49, "asymmetry": 0, "Vzz_axis": "along c"}}}, "ground_state": {"method": "r²SCAN+rVV10", "program": "dft", "energy_above_hull_meV_per_atom": 0, "magnetic_order": "none"}, "notes_on_the_results": {"notes": ["By Löwdin's projections, Sn's valence shell holds 1.87 s and 1.95 p electrons, of which the p orbital along the axis of Vzz holds 0.68 electrons, and the two across it 0.64 each on average. These counts move charge from anions to cations, so they compare only between sites with like neighbours, and to about 0.03 electron. In our tests an imbalance of under 0.2 electron followed the gradient poorly. In a few test crystals an s electron was worth about +3.6 mm/s of shift, and a p electron −0.4."]}, "run_times": {"this_property": ["r²SCAN+rVV10 single point with electric field gradients (6 atoms, 243 k-points): 11 s on 4 vCPUs (AMD EPYC).", "r²SCAN+rVV10 single point (6 atoms, 243 k-points): 15 s on 4 vCPUs (AMD EPYC).", "Together these used 1.7 vCPU-minutes."]}}